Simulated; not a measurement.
{"formula": "BaFeNpO5", "space_group": "C2/c", "property": "relaxed structure and formation energy", "method": {"name": "r²SCAN+U (U = 2.5 eV on Fe and 1 eV on Np)", "program": "dft", "known_error": "On 18 oxides and halides of Np and Pu in our tests, each left out of the fit of its elements' energies, it missed measured formation enthalpies by 0.04 eV per atom on average, but, partly against estimated enthalpies, it put some halides 0.05 to 0.27 too low."}, "notes": ["A learned potential took the relaxation's first steps, and DFT finished it. No distortion of lower symmetry was looked for, except any that an order of spins or orbitals brings, so the crystal may be unstable against one.", "The values with spin–orbit coupling rest on a further run, with no atom moved and the spins started along c. All the others leave it out.", "The hull is built from a list of measured and predicted phases of these elements, in the same method. Most of those were relaxed by a learned potential and then loosely by DFT, which in a few left the potential's cell as it was.", "The energies of the metals with a U, and of O₂, F₂ and Cl₂, each have a shift that is fitted to measured formation enthalpies.", "A label such as O1 counts that element's sites, in the structure's order.", "The formation energy is relative to bcc Ba, Fe's fitted energy, Np's fitted energy and O₂'s fitted energy.", "Our list of phases has no other structure of this formula, so none was compared.", "The moments on neptunium are the spins alone, without the orbital moment, which opposes the spin and is usually as large or larger. The real moments on neptunium, and their order, may be quite different, or they may vanish.", "Neptunium has no stable isotope, so this crystal is radioactive.", "The formation energy isn't corrected for spin–orbit coupling.", "In our tests on oxides, the gap in r²SCAN with a U missed measured ones by 0.5 eV on average, and was about as often too wide as too narrow.", "r²SCAN+U can choose the wrong magnetic order, or give one to a crystal that really has none."], "caution": "Some of these results are doubtful; see the notes after them.", "structure": {"cell": {"a": 6.916, "b": 9.982, "c": 8, "beta": 111.1}, "sites": [["Ba", "4e", 0, 0.329, 0.25], ["Fe", "4e", 0, 0.6843, 0.25], ["Np", "4a", 0, 0, 0], ["O", "4e", 0, 0.0658, 0.25], ["O", "8f", 0.0801, 0.1932, 0.5897], ["O", "8f", 0.1946, 0.4479, 0.9171]], "relaxed_in": "r²SCAN+U (U = 2.5 eV on Fe and 1 eV on Np)", "before_relaxation": {"source": "a calculated one from the Alexandria database", "space_group": "C2/c", "cell": {"a": 7.162, "b": 10.072, "c": 8.106, "beta": 112.91}, "sites": [["Ba", "4e", 0, 0.3269, 0.25], ["Fe", "4e", 0, 0.6864, 0.25], ["Np", "4a", 0, 0, 0], ["O", "4e", 0, 0.0623, 0.25], ["O", "8f", 0.0806, 0.1937, 0.5882], ["O", "8f", 0.201, 0.4489, 0.9107]]}}, "values": {"formation_energy_eV_per_atom": -2.721, "energy_above_hull_meV_per_atom": 127, "band_gap_eV": 0.76, "gap_is_direct": false, "least_direct_gap_eV": 1.28, "density_g_per_cm3": 6.58, "volume_Å3_per_atom": 16.1, "magnetic_order": "ferromagnetic", "kind_of_order_is_decided_in_this_method": true, "net_moment_μB_per_formula_unit": 5.0, "band_gap_with_spin_orbit_eV": 0.66, "dimensions_of_bonding": 3, "is_polar": false, "nearest_neighbours_Å": {"Fe–O": 1.99, "Np–O": 2.04, "Ba–O": 2.63}, "neighbours": {"Ba": "9 O (7 at 2.63 to 2.91 and 2 at 3.59 Å) and 1 Fe at 3.55 Å [2 more O at 3.99 Å]", "Fe": "4 O (2 at 1.99 and 2 at 2.01 Å) [FeO₄ tetrahedron, angles 98 to 124°]", "Np": "6 O (2 at 2.04, 2 at 2.06 and 2 at 2.11 Å) [NpO₆ octahedron, angles 87 to 93°]", "O1": "2 Np at 2.11 Å (144° apart) and 1 Ba at 2.63 Å", "O2": "1 Fe at 1.99 Å, 1 Np at 2.06 Å and 2 Ba at 2.73 and 2.91 Å", "O3": "1 Fe at 2.01 Å, 1 Np at 2.04 Å and 2 Ba at 2.69 and 3.59 Å"}, "shortest_distances_of_other_pairs_Å": {"Ba–Np": 3.73, "Fe–Np": 3.73}, "lowest_mixture_of_other_formulas": [{"formula": "BaFe2O4", "space_group": "Cmc2_1", "share_of_atoms": 0.438, "formation_energy_eV_per_atom": -2.172, "structure_is_from": "the Materials Project"}, {"formula": "BaNpO4", "space_group": "Pbcm", "share_of_atoms": 0.375, "formation_energy_eV_per_atom": -3.227, "structure_is_from": "the Materials Project"}, {"formula": "NpO2", "space_group": "Fm-3m", "share_of_atoms": 0.188, "formation_energy_eV_per_atom": -3.662, "structure_is_from": "the Materials Project"}], "energy_above_that_mixture_meV_per_atom": 127}, "notes_on_the_results": {"notes": ["Through its 9 O, Ba shares edges with 4 Ba, 3 Fe and 4 Np, and corners with 2 Fe and 2 Np. Through its 4 O, Fe shares edges with 3 Ba, and corners with 2 Ba and 4 Np. Through its 6 O, Np shares edges with 4 Ba, and corners with 2 Ba, 4 Fe and 2 Np (Np–O–Np 144°).", "Occupations of the d and f shells' natural orbitals, out of 1 for each spin, with U = 2.5 eV on Fe and 1 eV on Np: Fe, majority 1.00, 0.99 × 2, 0.98 × 2 and minority 0.95, 0.13, 0.07 × 2, 0.06; Np, majority 1.00, 0.42, 0.39, 0.30, 0.16, 0.14, 0.13 and minority 0.29, 0.25, 0.22, 0.13, 0.12, 0.11, 0.00. These 5f orbitals are found without spin–orbit coupling, which would mix them, so the real states are combinations of them.", "The electrons with a U may settle in several states, and this is the lowest that a search found in this cell.", "The band gap runs from the top of the valence bands at a point near k = (0.12, 0, −0.38) in the minority spin to the bottom of the conduction bands at Γ in the other. At their nearest, the two edges' k-points lie 0.29 Å⁻¹ apart. The least direct gap within one spin lies at Γ. Here k is in the reciprocal axes of the conventional cell."]}, "run_times": {"relaxation_and_ground_state": ["The learned potential PET-OMat, first guess at the structure, which DFT may not use (16 atoms): 9 s on 4 vCPUs (Intel Xeon).", "r²SCAN+U single point, 11 runs (16 atoms): from 35 s (3×3×3 k-mesh, spin-polarised, light settings) to 96 s (48 k-points, spin-polarised, light settings) on 4 vCPUs (Intel Xeon), summing to 13 min.", "r²SCAN+U single point, 20 runs (spin-polarised): from 43 s (32 atoms, 24 k-points, light settings) to 12 min (32 atoms, 96 k-points) on 16 vCPUs, summing to 40 min.", "r²SCAN+U search for the lowest filling of the orbitals, 2 runs (16 atoms, 12 k-points, spin-polarised, light settings): 45 s to 5.0 min each on 4 vCPUs (Intel Xeon).", "r²SCAN+U relaxation, 3 runs (spin-polarised): from 53 s (16 atoms, 84 k-points, 2 steps) to 8.1 min (32 atoms, 24 k-points, 5 steps) on 16 vCPUs, summing to 14 min.", "r²SCAN+U single point with band energies, 3 runs (16 atoms, spin-polarised): from 21 s (45 k-points, bands at 17 k-points) to 1.9 min (192 k-points, bands at 150 k-points) on 16 vCPUs (Intel Xeon), summing to 3.3 min.", "r²SCAN+U+SOC single point with band energies (16 atoms, 45 k-points, bands at 17 k-points): 2.8 min on 16 vCPUs (Intel Xeon).", "Together these used 17 vCPU-hours."]}}